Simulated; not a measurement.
{"formula": "AgIn(SeO4)2", "space_group": "R-3", "property": "band gap", "method": {"name": "HSE06, without phonons or spin–orbit coupling, but for the values that name the coupling", "program": "dft", "known_error": "In our tests on 80 compounds of Cu or Ag, HSE06 missed the measured gap by 0.35 eV on average, and was usually too narrow."}, "notes": ["Coordinates of k are in the reciprocal axes of the conventional cell."], "structure": {"cell": {"a": 5.011, "c": 22.029}, "sites": [["Ag", "3a", 0, 0, 0], ["In", "3b", 0, 0, 0.5], ["Se", "6c", 0, 0, 0.2508], ["O", "6c", 0, 0, 0.3241], ["O", "18f", -0.001, 0.3107, 0.225]], "relaxed_in": "r²SCAN", "starting_structure": "a calculated one from the Alexandria database"}, "values": {"band_gap_eV": 3.72, "gap_type": "indirect", "valence_top_at": "zone-boundary point k = (0, 0.5, 1)", "conduction_bottom_at": "Γ", "least_direct_gap_eV": 3.91, "least_direct_gap_at": "Γ", "band_gap_with_spin_orbit_eV": 3.63}, "ground_state": {"method": "r²SCAN", "program": "dft", "energy_above_hull_meV_per_atom": 27, "band_gap_eV": 2.43, "magnetic_order": "none"}, "notes_on_the_results": {"notes": ["The gap with spin–orbit coupling is HSE06's, less the 0.09 eV that the coupling takes from the gap in r²SCAN on this structure.", "In r²SCAN the coupling makes the gap direct."]}, "run_times": {"this_property": ["HSE06 single point with band energies (12 atoms, 64 k-points, bands at 2 k-points): 16 s on 16 vCPUs (AMD EPYC).", "r²SCAN+SOC single point with band energies (12 atoms, 64 k-points, with a search for the band edges over many further k-points): 6 s on 16 vCPUs (AMD EPYC).", "Together these used 5.9 vCPU-minutes.", "Of these, the runs added for a study of the band edges with spin–orbit coupling (methods run: r²SCAN+SOC) used 96 vCPU-seconds.", "A calculation may also rest on runs that weren't added for it."]}}